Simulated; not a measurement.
{"formula": "ZnInGaTe4", "space_group": "I-4", "property": "lattice thermal conductivity", "of": {"temperature_K": 600}, "method": {"name": "the phonons' Boltzmann equation with three-phonon, four-phonon and isotope scattering, and wave-like tunnelling between branches, on forces from r²SCAN+rVV10", "program": "The DFT code, phono3py 4.13 and FourPhonon 1.3, with our own scripts for the force constants", "known_error": "In our test of r²SCAN near 300 K on 44 crystals that are bonded in three dimensions, it lay typically 13% above single crystals' measured values and 50% above polycrystals', and one in ten was off by a factor of 2."}, "notes": ["In and Ga are ordered here on sites with like surroundings, over which a real sample may mix them at random. The conductivity is the ordered model's. Scattering by disorder is left out, so the disordered alloy's may be several times lower, above all where it mixes unlike masses.", "The conductivity is a mean over directions, for the perfect lattice as it is at 0 K, whether or not that survives to this temperature.", "The force constants were fitted to the forces in 206 randomly displaced supercells, with Born charges found by perturbation theory with r²SCAN.", "The strongest bonds set the cubic forces' share, which says little of a loosely held atom.", "The carriers' medians are weighted by the heat that each mode carries, and that of the free path needn't be the product of the other two. These medians follow whichever modes still carry the heat, so more scattering can raise them.", "Branches are counted from the lowest at each wavevector.", "The phonons' mesh has 1,690 wavevectors, and a listed mode's share of the heat is that of all its equivalent wavevectors together. The modes nearest Γ also stand for the longer waves that the mesh misses, so their shares, and those of the lowest frequencies, depend on the mesh. The four-phonon rates are sampled at random, so the lifetime and share of a mode that is scattered mostly that way can be far off.", "Tunnelling between branches is in the conductivity, and is left out of the shares of the heat and of the medians.", "Wavevectors q are in the reciprocal axes of the conventional cell.", "The values leave out spin–orbit coupling.", "The remaining notes are on the crystal's structure and ground state.", "The gap in r²SCAN+rVV10 is typically 20 to 30% too narrow, by our tests.", "With spin–orbit coupling a gap in r²SCAN+rVV10 is usually too narrow, so it needn't be nearer the real one than the gap without."], "values": {"conductivity_W_per_m_K": 2.1, "conductivity_by_axis_W_per_m_K": {"a": 2.2, "b": 2.2, "c": 1.8}, "isotopically_pure_conductivity_W_per_m_K": 2.1, "conductivity_in_100_nm_grains_W_per_m_K": 1.4, "conductivity_by_axis_within_one_100_nm_grain_W_per_m_K": {"a": 1.6, "b": 1.6, "c": 1.2}, "frequency_below_which_heat_is_carried_in_100_nm_grains_cm-1": {"50%": 35, "90%": 66}, "percent_of_heat_by_the_lowest_three_branches_in_100_nm_grains": 76, "lattice_thermal_diffusivity_mm2_per_s": 1.6, "isochoric_heat_capacity_MJ_per_m3_K": 1.3, "heat_carriers": {"median_free_path_nm": 35, "median_speed_km_per_s": 1.6, "median_lifetime_ps": 20, "percent_of_heat_capacity_that_carries_half_the_heat": 1.4}, "frequency_below_which_heat_is_carried_cm-1": {"50%": 30, "90%": 62}, "percent_of_heat_by_frequency_cm-1": {"0 to 10": 4, "10 to 20": 19, "20 to 30": 25, "30 to 40": 23, "40 to 50": 11, "50 to 60": 6, "60 to 70": 6, "70 to 80": 2, "over 80": 3}, "percent_of_heat_by_branch": {"1": 32, "2": 28, "3": 23, "4": 3, "5": 3, "6": 4, "7 to 21": 7}, "modes_that_carry_the_most_heat": [{"branch": 3, "at": "q = (1/13, 0, 0)", "equivalent_wavevectors": 4, "frequency_cm-1": 13, "speed_km_per_s": 3.0, "lifetime_ps": 85, "percent_of_heat": 2.9}, {"branch": 3, "at": "q = (1/13, 0, 1/5)", "equivalent_wavevectors": 8, "frequency_cm-1": 22, "speed_km_per_s": 3.1, "lifetime_ps": 37, "percent_of_heat": 2.7}, {"branch": 2, "at": "q = (1/13, 0, 0)", "equivalent_wavevectors": 4, "frequency_cm-1": 10, "speed_km_per_s": 2.3, "lifetime_ps": 110, "percent_of_heat": 2.1}, {"branch": 1, "at": "q = (1/13, 0, 1/5)", "equivalent_wavevectors": 8, "frequency_cm-1": 10, "speed_km_per_s": 1.6, "lifetime_ps": 110, "percent_of_heat": 2.1}, {"branch": 1, "at": "q = (1/13, 0, 0)", "equivalent_wavevectors": 4, "frequency_cm-1": 9, "speed_km_per_s": 2.0, "lifetime_ps": 110, "percent_of_heat": 1.7}, {"branch": 3, "at": "q = (0, 0, 1/5)", "equivalent_wavevectors": 2, "frequency_cm-1": 16, "speed_km_per_s": 2.9, "lifetime_ps": 79, "percent_of_heat": 1.7}, {"branch": 3, "at": "q = (1/13, 1/13, 1/5)", "equivalent_wavevectors": 8, "frequency_cm-1": 29, "speed_km_per_s": 3.3, "lifetime_ps": 22, "percent_of_heat": 1.6}, {"branch": 2, "at": "q = (1/13, 0, 1/5)", "equivalent_wavevectors": 8, "frequency_cm-1": 16, "speed_km_per_s": 2.2, "lifetime_ps": 43, "percent_of_heat": 1.6}], "heat_capacity_weighted_anharmonic_linewidth_percent_of_frequency": 2.6, "that_linewidth_without_four_phonon_scattering_percent": 1.3, "cubic_forces_at_classical_thermal_displacements_percent_of_harmonic": 28, "four_phonon_percent_of_heat_carrying_phonons_scattering": 15, "tunnelling_percent_of_conductivity": 4}, "structure": {"cell": {"a": 6.017, "c": 12.229}, "sites": [["Zn", "2a", 0, 0, 0], ["In", "2c", 0, 0.5, 0.25], ["Ga", "2b", 0, 0, 0.5], ["Te", "8g", 0.2199, 0.2763, 0.6276]], "relaxed_in": "r²SCAN+rVV10", "starting_structure": "a calculated one, made by putting other elements into a structure from the Materials Project or the Crystallography Open Database and relaxing it with the learned potential PET-OMat"}, "ground_state": {"method": "r²SCAN+rVV10", "program": "dft", "energy_above_hull_meV_per_atom": 3, "magnetic_order": "none"}, "notes_on_the_results": {"notes": ["The conductivity would be 20% higher without four-phonon scattering, and 1% lower in the relaxation-time approximation.", "Our own correction for the longest sound waves, which phono3py's mesh samples poorly, gives 9% of the conductivity.", "The grains' walls are taken to scatter every phonon. The conductivity in grains includes 0.08 W/(m K) of tunnelling, which was calculated again with the walls' scattering added to the modes' widths. The values by axis within one grain include tunnelling.", "Tunnelling isn't calculated again for the mean values without four-phonon scattering and with one isotope of each element, but is held at 0.08 W/(m K).", "By the fitted force constants, the lowest optical mode at Γ is 55 cm⁻¹, moving the atoms mostly perpendicular to c, with 60% of its kinetic energy on Te, 21% on In and 14% on Zn; and the lowest mode of the waves that double the cell, at q = (1/2, 1/2, 0), is 30 cm⁻¹, with 60% of its kinetic energy on Te and 25% on In. Under 40 cm⁻¹ the fit can be off by tens of cm⁻¹, and can hide a weak instability. A mode can be low because its atoms are heavy, so these shares needn't show which atom is held most loosely.", "A separate calculation of its harmonic spectrum, by frozen waves, found no imaginary mode at its own wavevectors."]}, "run_times": {"this_property": ["Drawing of randomly displaced supercells: 1 s on 4 vCPUs (AMD EPYC).", "r²SCAN+rVV10 single point, 156 runs: from 6 s (28 atoms, 2×2×2 k-mesh) to 20 s (35 atoms, 16 k-points) on 16 vCPUs (AMD EPYC), summing to 27 min.", "r²SCAN+rVV10 single point, 54 runs (21 atoms): from 16 s (9 k-points) to 28 s (12 k-points) on 4 vCPUs (AMD EPYC), summing to 18 min.", "r²SCAN DFPT permittivity and Born charges with their ground state (7 atoms, 5×5×5 k-mesh, 8×8×8 k-mesh for the density and further k-points of its own for the field's response): 2.3 min on 4 vCPUs (AMD EPYC 9R45).", "phono3py and FourPhonon, phonon Boltzmann transport with three-phonon scattering and randomly sampled four-phonon processes, after a fit of force constants to given forces (7 atoms, 1,690 three-phonon q-points): 4.5 min on 16 vCPUs (AMD EPYC).", "Together these used 9.8 vCPU-hours."]}}